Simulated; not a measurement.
{"formula": "InAl3N4", "space_group": "Cm", "property": "point defect", "of": {"defect": "Sn on In's site"}, "method": {"name": "r²SCAN supercell at one k-point, searched from several starting structures in PBEsol, corrected for its size, and set against HSE06's band edges", "program": "VASP 6.6.1, with our DFT code for the band edges and the permittivity, and pydefect 0.10.1 for the correction", "known_error": "Twenty donors' levels were 0.15 eV from measured ones on average, but the seven deeper than 0.1 eV were 0.4 off and the worst 1.4; formation energies were 0.5 eV off for Schottky and Frenkel pairs, nearly all in halides, and a like calculation of neutral oxygen vacancies was 0.8 eV off."}, "notes": ["Charges from +1 to −1 were calculated, in a supercell of 72 atoms whose images lie 9.6 Å apart. There, at one mean-value k-point, away from Γ, VASP relaxed eight defect structures with PBEsol, and then, with r²SCAN, the best at each charge that the defect held. A relaxation stops, often at its first step in the second functional, once it is predicted to gain under 4 meV more in the first or 8 meV in the second, and that gain is counted. One that runs out of steps may have up to 50 meV left. The size correction (after Kumagai and Oba) uses a static permittivity of 8.7 to 9.7 by axis.", "The remaining notes are on the crystal's structure and ground state.", "The gap in r²SCAN is typically 20 to 30% too narrow, by our tests."], "caution": "Some of these results are doubtful; see the notes after them.", "values": {"host_band_gap_eV": 3.5, "stable_charges": [1, 0], "further_charges_may_be_stable": true, "transition_levels": [{"charges": "+1/0", "above_valence_band_eV": null, "below_conduction_band_eV": null}], "formation_energy_with_fermi_level_at_valence_band_top_eV": {"+1": -1.87, "0": null}, "formation_energy_with_fermi_level_in_mid_gap_eV": -0.12, "growth_for_these_energies": {"chemical_potentials_from_elements_at_0_K_eV": {"Sn": 0.0, "In": 0.0}, "in_equilibrium_with": ["the phases into which the crystal would decompose, in its place", "elemental In", "elemental Sn", "solid AlN from the Materials Project"]}}, "structure": {"cell": {"a": 11.774, "b": 3.202, "c": 5.575, "beta": 117.84}, "sites": [["In", "2a", 0, 0, 0], ["Al", "2a", 0.2443, 0, 0.5813], ["Al", "2a", 0.4968, 0, 0.5036], ["Al", "2a", 0.7546, 0, 0.0932], ["N", "2a", 0.2037, 0, 0.2049], ["N", "2a", 0.4232, 0, 0.734], ["N", "2a", 0.6861, 0, 0.6944], ["N", "2a", 0.9375, 0, 0.2983]], "relaxed_in": "r²SCAN", "starting_structure": "an ordered model of a disordered alloy, made by putting other elements into a structure from the Materials Project or the Crystallography Open Database and relaxing it with the learned potential PET-OMat"}, "ground_state": {"method": "r²SCAN", "program": "our DFT code", "energy_above_hull_meV_per_atom": 85, "magnetic_order": "none"}, "repeats": [{"of": "the study of a defect", "report": ["Where the record gives no value, any figure that this repeat has for it isn't a value either.", "With r²SCAN, our DFT code recomputed the charge states that are stable or nearly so, on VASP's structures, with its own PAW files and elemental energies. The conditions of growth, the permittivity and HSE06's shift of the band edges weren't recomputed. Our DFT code's orbitals weren't examined, so VASP's runs decide which states count, and which of them move with a band edge. VASP's values are in brackets. Counting from the valence-band top, it has (+1/0) not settled (not settled). The defect's formation energy in mid-gap is −0.13 eV (−0.12 eV).", "The repeat doesn't remove any doubt that the notes give."], "run_times": {"this_calculation": ["Our DFT code, r²SCAN single point, 2 runs (72 atoms, 1 k-point): 12 s (charged cell) and 13 s on 4 vCPUs (AMD EPYC).", "pydefect, finite-size charge corrections: 2 s on 4 vCPUs (Intel Xeon).", "Our DFT code, r²SCAN single point with band energies (8 atoms, 225 k-points, bands at 26 k-points): 8 s on 4 vCPUs (AMD EPYC).", "Together these used 2.3 vCPU-minutes."]}}], "notes_on_the_results": {"notes": ["Aligned by the mean electrostatic potential, HSE06's valence-band top lies 0.62 eV below r²SCAN's, and its conduction-band bottom 0.11 eV above r²SCAN's, whose gap is 2.77 eV with the supercell's settings. Unless it is said below, a deep level stays put while those edges move, so its depth changes by that edge's shift.", "The level (+1/0) isn't settled: at a charge of 0, the search for a trapped electron found only one that has at most a quarter of its orbital on any one atom, and whose depth this method can't give. It isn't known whether the defect can turn negative.", "At a charge of +1, it has 4 N at 2.03 to 2.07 Å, where In had 4 N at 2.08 to 2.12 Å.", "By these energies the crystal can't form from N₂ at 1000 K and 1 bar (−1.03 eV for N), so, of the growths that its competing phases allow, the one that needs the least of that gas is taken, whether or not it is the best. These energies put the crystal 85 meV per atom above its competing phases of other formulas, so it is taken as level with them, which narrows the chemical potentials' range or fixes them.", "These further numbers aren't settled. At a charge of 0 the search for a trapped electron found one that is bound by 0.04 eV, but only 24% of it lies on its leading atom. The distortion that traps the electron costs 0.87 eV, so that its light would peak at 2.60 eV.", "These numbers aren't settled, and are only for information. With the Fermi level at the valence-band top, the formation energy came out at 1.59 eV or less at a charge of 0. A bound isn't a run's energy, but that of the next charge with a weakly bound carrier added.", "With the Fermi level less than 1.87 eV above the valence-band top its energy is below zero, so it would form until it had pushed the Fermi level back. No growth is in equilibrium with so unstable a crystal. Its own atoms' chemical potentials are on average 0.08 eV higher than those that are used, and one element's may be several times that, which would shift the formation energies, but not the levels.", "Only the nearest neighbours are listed, so longer bonds may be left out. HSE06 often makes so wide a gap too narrow, by a few tenths of an eV or, in the widest, by over 2 eV, so levels may lie further from one edge or both than is given, and one just inside the true gap may be missed. The edges' error also passes into the formation energies of charged states, and of those with a shallow or localised carrier."]}, "run_times": {"this_property": ["Our DFT code, r²SCAN single point (8 atoms, 96 k-points): 5 s on 4 vCPUs (AMD EPYC).", "Our DFT code, HSE06 single point with band energies (8 atoms, 108 k-points, bands at 1 k-point): 18 s on 16 vCPUs (AMD EPYC).", "Our DFT code, r²SCAN single point with band energies (8 atoms, 225 k-points, bands at 4 k-points): 6 s on 4 vCPUs (AMD EPYC).", "Our DFT code, r²SCAN DFPT Γ-point phonons, permittivity and Born charges with their ground state (8 atoms, 160 k-points, further k-points of its own for the field's response): 17 s on 16 vCPUs (AMD EPYC).", "pydefect, finite-size charge corrections, 11 runs: 2 to 3 s each on 4 vCPUs (Intel Xeon), summing to 23 s.", "Its runs, timed or not, include those on the perfect crystal, and any on an element, but not those behind its hull of competing phases."]}}